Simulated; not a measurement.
{"material": "amorphous P₀.₈Be₀.₂O₂.₂ on InAlAs₂", "family": "amorphous insulators on silicon, germanium and other cubic channels", "design": {"channel": "InAlAs2", "host": "P", "guest": "Be", "share": 0.2, "nitrogen": 0}, "what": "one cell of amorphous P₀.₈Be₀.₂O₂.₂", "formula": "Be7O77P28", "method": "Quenched from the melt with the learned potential PET-MAD, which also gave the vibrations, and relaxed with its cell in r²SCAN (our DFT code). The gap with vibrations is from one snapshot, so its difference from the gap at rest is noisy. A gap is at Γ. It passes over one filled level for every 20 anions, and up to as many empty ones that are spread over fewer than ten atoms. The optical permittivity is from r²SCAN in VASP.", "check_against_measurements": {"summary": "This method failed its check, against internal photoemission from one group on 12 channels and photoemission from seven groups on silicon. Between channels, a change in the insulator's conduction edge over the channel's valence edge was 0.68 eV off (root mean square), where 0.5 was allowed and predicting no change gives 0.70. A change of insulator was 0.69 eV off for electrons, against 0.64, and 0.87 for holes, against 0.92. Without silica, both were about twice as far off as predicting no change. Against internal photoemission, the conduction edges of insulators other than silica lay 0.5 eV too low on silicon, on average, and 0.5 eV too high on germanium. Barriers for holes were 0.7 eV too high on average, and Al₂O₃'s and HfO₂'s on silicon 0.9 to 2.3 eV too high. Nine of the alloy channels weren't compared, SiGe among them. The channel's gap, which the barrier for electrons subtracts, is unchecked, as are the density, the permittivity and the bonds.", "properties": {}}, "caveats": ["By our own rule, a cell is partly crystallised if its cations' strongest Bragg peak is over half a perfect crystal's. Glassy ones have 0.15 to 0.4 of it, and some lie between.", "The hybrid's gaps of these glasses can miss those of real films by about 2 eV either way. Silica's is 9.9 eV against a measured 8.9 (Afanas'ev and Stesmans, 2000)."], "quench_ps": 14.1, "partly_crystallised": false, "density_g_cm3": 1.857, "optical_permittivity_zz": 1.952, "gap_ev": {"r2scan": 5.645, "hse06": 6.771, "dielectric_dependent_pbe0": 10.32, "dielectric_dependent_pbe0_with_vibrations": 9.464}, "cations": {"Be": {"anions_around": 3.857, "median_bond_angstrom": 1.604}, "P": {"anions_around": 3.964, "median_bond_angstrom": 1.555}}, "largest_force_left_ev_angstrom": 0.151, "structure_from_learned_potential": {"lattice_angstrom": [[12.785, 0.0, 0.0], [0.0, 12.785, 0.0], [0.0, 0.0, 12.785]], "sites_fractional": [["Be", 0.2421, 0.9602, 0.9551], ["O", 0.3211, 0.0421, 0.9076], ["O", 0.4115, 0.4867, 0.0222], ["O", 0.5374, 0.6953, 0.6932], ["O", 0.7667, 0.6787, 0.2212], ["P", 0.324, 0.4978, 0.5787], ["Be", 0.8178, 0.7098, 0.1115], ["O", 0.0114, 0.549, 0.5604], ["O", 0.4156, 0.7525, 0.8358], ["O", 0.4795, 0.0224, 0.5246], ["O", 0.5994, 0.6954, 0.3159], ["P", 0.6681, 0.7756, 0.9639], ["P", 0.338, 0.7438, 0.9496], ["O", 0.9064, 0.4777, 0.7117], ["O", 0.4619, 0.3121, 0.0999], ["O", 0.8246, 0.0267, 0.0322], ["O", 0.126, 0.7101, 0.5543], ["O", 0.0559, 0.7766, 0.9977], ["O", 0.4859, 0.9555, 0.9705], ["Be", 0.89, 0.1241, 0.0634], ["O", 0.4481, 0.8885, 0.153], ["O", 0.5054, 0.3213, 0.7171], ["P", 0.5503, 0.988, 0.4293], ["P", 0.7139, 0.2277, 0.1571], ["O", 0.7373, 0.4125, 0.5242], ["O", 0.1705, 0.2358, 0.0342], ["O", 0.5601, 0.3306, 0.5271], ["O", 0.8134, 0.2167, 0.0981], ["O", 0.0072, 0.1215, 0.0539], ["O", 0.7315, 0.5676, 0.3852], ["P", 0.3804, 0.1024, 0.5178], ["P", 0.5144, 0.4114, 0.8048], ["O", 0.4081, 0.703, 0.0299], ["O", 0.6117, 0.567, 0.5645], ["O", 0.6181, 0.8988, 0.4445], ["P", 0.9093, 0.5597, 0.6335], ["P", 0.5233, 0.6369, 0.5879], ["O", 0.4173, 0.5756, 0.6061], ["P", 0.0077, 0.6791, 0.7897], ["O", 0.2925, 0.3115, 0.7698], ["O", 0.7379, 0.8769, 0.9369], ["O", 0.3833, 0.1494, 0.4091], ["P", 0.2879, 0.4232, 0.7897], ["Be", 0.4441, 0.8778, 0.2719], ["O", 0.7076, 0.1573, 0.2529], ["O", 0.2578, 0.5234, 0.4904], ["Be", 0.4014, 0.0919, 0.3006], ["P", 0.4876, 0.4043, 0.0207], ["P", 0.5339, 0.922, 0.0799], ["P", 0.1973, 0.0208, 0.2036], ["O", 0.0924, 0.5828, 0.9955], ["P", 0.6903, 0.3069, 0.5311], ["O", 0.4727, 0.9826, 0.3339], ["O", 0.6144, 0.9937, 0.1184], ["P", 0.0414, 0.8606, 0.9106], ["P", 0.5173, 0.7836, 0.7829], ["P", 0.6918, 0.4537, 0.134], ["O", 0.6136, 0.7433, 0.8612], ["P", 0.1215, 0.1456, 0.0818], ["O", 0.224, 0.4722, 0.8729], ["O", 0.2619, 0.4897, 0.6827], ["O", 0.6918, 0.3418, 0.1962], ["O", 0.1908, 0.034, 0.0718], ["O", 0.6174, 0.2003, 0.0853], ["O", 0.2525, 0.6773, 0.9031], ["O", 0.4084, 0.4711, 0.8003], ["O", 0.8132, 0.0889, 0.4062], ["O", 0.8204, 0.594, 0.5657], ["O", 0.9354, 0.6754, 0.6949], ["O", 0.7111, 0.2271, 0.6088], ["O", 0.436, 0.1306, 0.0364], ["O", 0.3073, 0.0466, 0.2363], ["O", 0.4282, 0.7758, 0.3317], ["O", 0.1305, 0.1298, 0.2071], ["P", 0.7188, 0.1442, 0.3797], ["O", 0.7935, 0.4792, 0.0923], ["O", 0.5018, 0.114, 0.8475], ["O", 0.929, 0.6543, 0.0898], ["O", 0.703, 0.2621, 0.4117], ["O", 0.1209, 0.9431, 0.906], ["O", 0.6072, 0.4752, 0.795], ["O", 0.609, 0.0974, 0.4059], ["O", 0.1018, 0.6136, 0.7891], ["O", 0.0335, 0.8018, 0.8021], ["O", 0.4778, 0.1661, 0.2258], ["O", 0.8453, 0.8389, 0.0977], ["O", 0.2943, 0.8529, 0.9676], ["O", 0.5063, 0.345, 0.9119], ["O", 0.5348, 0.8887, 0.7453], ["O", 0.7348, 0.6921, 0.0093], ["P", 0.0792, 0.6277, 0.4911], ["P", 0.0047, 0.6573, 0.0032], ["O", 0.1461, 0.926, 0.2391], ["O", 0.9403, 0.66, 0.8932], ["O", 0.2875, 0.0603, 0.5658], ["O", 0.0689, 0.6087, 0.38], ["P", 0.693, 0.6198, 0.2894], ["O", 0.6395, 0.5281, 0.2162], ["P", 0.4696, 0.3071, 0.6021], ["P", 0.4867, 0.6833, 0.3743], ["P", 0.4355, 0.0615, 0.9227], ["Be", 0.7263, 0.5356, 0.5099], ["O", 0.928, 0.9057, 0.9252], ["O", 0.6052, 0.4354, 0.0486], ["O", 0.4286, 0.1967, 0.5952], ["O", 0.5871, 0.8117, 0.0452], ["Be", 0.1773, 0.5833, 0.8951], ["O", 0.5046, 0.7182, 0.499], ["O", 0.3833, 0.3861, 0.5689], ["P", 0.4953, 0.1947, 0.1157], ["P", 0.834, 0.9129, 0.0091], ["O", 0.4511, 0.5753, 0.374]]}, "structure_after_r2scan": {"lattice_angstrom": [[12.317, -0.085, 0.223], [-0.085, 12.869, -0.117], [0.223, -0.117, 12.204]], "sites_fractional": [["Be", 0.248, 0.9466, 0.9616], ["O", 0.3274, 0.0298, 0.9126], ["O", 0.3937, 0.4973, 0.0452], ["O", 0.5086, 0.6821, 0.6925], ["O", 0.7557, 0.707, 0.2077], ["P", 0.3127, 0.4726, 0.5655], ["Be", 0.8156, 0.728, 0.0946], ["O", 0.0132, 0.5626, 0.4887], ["O", 0.4091, 0.7967, 0.8265], ["O", 0.4642, 0.0107, 0.546], ["O", 0.5759, 0.7134, 0.299], ["P", 0.6704, 0.7858, 0.9492], ["P", 0.3534, 0.7449, 0.9459], ["O", 0.9671, 0.4674, 0.6666], ["O", 0.4327, 0.3182, 0.1153], ["O", 0.8289, 0.0387, 0.0036], ["O", 0.1766, 0.6734, 0.5399], ["O", 0.0574, 0.7842, 0.9813], ["O", 0.5094, 0.9697, 0.9672], ["Be", 0.8826, 0.1171, 0.0836], ["O", 0.4502, 0.9017, 0.1526], ["O", 0.5149, 0.3285, 0.7212], ["P", 0.5488, 0.9848, 0.4486], ["P", 0.7003, 0.2413, 0.1846], ["O", 0.7217, 0.4164, 0.4588], ["O", 0.1833, 0.2108, 0.1046], ["O", 0.5734, 0.2975, 0.5258], ["O", 0.8033, 0.2033, 0.1337], ["O", 0.0034, 0.1065, 0.1001], ["O", 0.723, 0.612, 0.3862], ["P", 0.3643, 0.0905, 0.5523], ["P", 0.508, 0.4199, 0.8127], ["O", 0.4443, 0.7121, 0.0098], ["O", 0.5967, 0.5575, 0.5566], ["O", 0.6131, 0.8926, 0.4574], ["P", 0.9357, 0.5514, 0.597], ["P", 0.5047, 0.6284, 0.5776], ["O", 0.393, 0.5662, 0.5869], ["P", 0.0282, 0.6758, 0.7661], ["O", 0.2931, 0.2989, 0.777], ["O", 0.742, 0.8842, 0.9076], ["O", 0.3516, 0.1317, 0.4382], ["P", 0.2778, 0.4104, 0.789], ["Be", 0.4114, 0.9036, 0.2752], ["O", 0.667, 0.1993, 0.2981], ["O", 0.245, 0.4769, 0.4702], ["Be", 0.3877, 0.0836, 0.3249], ["P", 0.4671, 0.4118, 0.0369], ["P", 0.5469, 0.9371, 0.0858], ["P", 0.19, 0.9718, 0.2298], ["O", 0.0976, 0.5927, 0.9927], ["P", 0.7067, 0.3288, 0.5373], ["O", 0.4828, 0.9959, 0.3436], ["O", 0.6241, 0.0119, 0.1322], ["P", 0.0524, 0.8632, 0.8868], ["P", 0.5173, 0.7897, 0.7627], ["P", 0.6892, 0.4648, 0.1324], ["O", 0.6056, 0.7514, 0.8497], ["P", 0.1208, 0.1182, 0.1325], ["O", 0.2095, 0.4609, 0.8761], ["O", 0.2445, 0.4602, 0.6729], ["O", 0.6996, 0.3611, 0.2057], ["O", 0.1877, 0.0072, 0.0981], ["O", 0.6005, 0.2175, 0.1115], ["O", 0.2805, 0.6624, 0.8985], ["O", 0.3975, 0.4715, 0.7914], ["O", 0.8116, 0.0709, 0.3541], ["O", 0.8227, 0.5699, 0.5626], ["O", 0.9611, 0.6663, 0.664], ["O", 0.7345, 0.3326, 0.6514], ["O", 0.4312, 0.136, 0.0403], ["O", 0.3057, 0.9912, 0.2724], ["O", 0.4019, 0.7992, 0.3389], ["O", 0.1258, 0.0784, 0.2581], ["P", 0.7252, 0.1371, 0.3956], ["O", 0.7886, 0.4905, 0.0729], ["O", 0.5026, 0.1239, 0.8404], ["O", 0.9244, 0.6652, 0.0804], ["O", 0.7583, 0.2279, 0.4743], ["O", 0.1373, 0.9439, 0.8917], ["O", 0.6008, 0.4891, 0.8155], ["O", 0.6206, 0.092, 0.4539], ["O", 0.1269, 0.6153, 0.7752], ["O", 0.0535, 0.7995, 0.7754], ["O", 0.4377, 0.1712, 0.2424], ["O", 0.85, 0.8549, 0.0755], ["O", 0.2881, 0.8382, 0.9884], ["O", 0.4836, 0.3531, 0.9209], ["O", 0.5571, 0.8776, 0.7009], ["O", 0.7392, 0.7014, 0.9875], ["P", 0.1278, 0.6131, 0.4513], ["P", 0.0071, 0.6657, 0.9908], ["O", 0.1392, 0.8724, 0.2522], ["O", 0.9498, 0.6602, 0.8722], ["O", 0.2746, 0.0537, 0.6208], ["O", 0.1398, 0.6128, 0.3331], ["P", 0.6811, 0.6474, 0.2816], ["O", 0.6373, 0.5435, 0.217], ["P", 0.4756, 0.2967, 0.607], ["P", 0.4585, 0.7002, 0.3617], ["P", 0.4423, 0.0656, 0.9231], ["Be", 0.7216, 0.5396, 0.4918], ["O", 0.9369, 0.9122, 0.8921], ["O", 0.591, 0.4321, 0.0607], ["O", 0.4264, 0.1896, 0.6156], ["O", 0.6066, 0.8307, 0.0493], ["Be", 0.1879, 0.5814, 0.8929], ["O", 0.49, 0.7144, 0.4933], ["O", 0.3943, 0.3744, 0.5595], ["P", 0.4717, 0.2045, 0.1316], ["P", 0.8389, 0.925, 0.9815], ["O", 0.4141, 0.5958, 0.3472]]}, "run_times": ["r²SCAN and HSE06 on the channel's crystal in our DFT code (8 atoms): 322 s on 16 vCPUs (Intel Xeon).", "melt, quench and vibrations of the glass with PET-MAD, 6 runs (112 atoms): 1,100 to 1,653 s each on 4 vCPUs (Intel Xeon).", "r²SCAN relaxation of the glass in our DFT code, 6 runs (112 atoms): 494 to 1,144 s each on 16 vCPUs (AMD EPYC, Intel Xeon).", "levels of the glass in our DFT code, once with HSE06 and twice with dielectric-dependent PBE0, 6 runs (112 atoms): 180 to 362 s each on 16 vCPUs (AMD EPYC, Intel Xeon).", "melt and quench of the insulator on the channel with PET-MAD, 10 runs (260 atoms): 673 to 1,582 s each on 16 vCPUs (AMD EPYC, Intel Xeon).", "r²SCAN relaxation of the stack in our DFT code, 10 runs (260 atoms): 353 to 627 s each on 16 vCPUs (AMD EPYC, Intel Xeon)."]}